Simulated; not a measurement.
{"formula": "NaBaRhH6", "space_group": "F-43m", "property": "electric field gradients and quadrupole couplings", "method": {"name": "r²SCAN", "program": "dft", "known_error": "In our tests on 74 crystals, 83 quadrupole couplings of various elements lay typically 10% from the measured ones, and within 25% four times in five, though small ones can be far off."}, "notes": ["The gradients are for atoms at rest. Vzz is the tensor's principal value of largest size. A coupling is the size of eQVzz/h, for the isotope's tabulated quadrupole moment Q (Stone, IAEA, INDC(NDS)-0833, 2021).", "Our tests had no ²H.", "The remaining notes are on the crystal's structure and ground state.", "The gap in r²SCAN is typically 20 to 30% too narrow, by our tests."], "structure": {"cell": {"a": 7.775}, "sites": [["Na", "4a", 0, 0, 0], ["Ba", "4b", 0.5, 0.5, 0.5], ["Rh", "4c", 0.25, 0.25, 0.25], ["H", "24g", 0.0364, 0.25, 0.25]], "relaxed_in": "r²SCAN", "starting_structure": "a calculated one, made by putting other elements into a structure from the Materials Project or the Crystallography Open Database and relaxing it with the learned potential PET-OMat"}, "values": {"sites": {"Na": {"Vzz_1e21_V_per_m2": 0.0}, "Ba": {"Vzz_1e21_V_per_m2": 0.0}, "Rh": {"Vzz_1e21_V_per_m2": 0.0}, "H": {"Vzz_1e21_V_per_m2": 1.0, "asymmetry": 0.21, "Vzz_axis": "along ⟨100⟩ (towards a neighbouring Rh)", "isotope": "2H", "quadrupole_coupling_size_MHz": 0.069, "highest_NQR_line_MHz": 0.055}}}, "ground_state": {"method": "r²SCAN", "program": "dft", "energy_above_hull_meV_per_atom": 0, "magnetic_order": "none"}, "run_times": {"this_property": ["r²SCAN single point with electric field gradients (9 atoms, 7×7×7 k-mesh): 8 s on 4 vCPUs (Intel Xeon)."]}}